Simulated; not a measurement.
{"series": "Core levels after adsorption of the methylsilanes on hydroxylated monoclinic HfO₂(-111), with 2.3 terminal OH and 2.3 bridging OH per nm²", "what_changes": "the number of methyl groups", "about": "These values are gathered from the members' own records, and the series may have further members that aren't given here. A pair of members is compared in the methods that have both. The methods disagree on it if two put it in opposite orders, each by more than any stated margin, and it's otherwise too close to tell if one is within that margin. Signs are counted likewise. A percentage is null where the mean size is within the margin. Agreement between methods doesn't show that they're right.", "quantities": [{"quantity": "Si 2p3/2 binding energy from the clean face's vacuum level, in eV", "methods_and_checks": ["Plane-wave PAW DFT in VASP 6.6.1, as the difference of total energies with and without a core hole, corrected on a surface for the hole's periodic images. Each functional takes the same structure, which r²SCAN+rVV10 in our DFT code relaxed, mostly from a learned potential's proposal. Each element's binding energies are tied to one measured line, so the functionals' agreement on their size shows little, and it's their changes between members that test them. The runs have a frozen core, and on our test molecules r²SCAN's 2p shifts of Al, Si, P and S were on average 6 to 7% larger than all-electron PySCF's, by up to 0.6 eV, and some metals' were off by as large a share or more. A small shift whose initial- and final-state parts nearly cancel can be off by a larger one. A member with unlike atoms of an element gives the sort that its note names. Unless the quantity names an element, that atom can be of another element from one member to the next, as the one that binds comes first. Outside metals each face has its own zero, its vacuum level, so a change of binding energy between faces includes that of their potentials, and spectra wouldn't show it as it stands. Members can differ in their site and coverage, and their own records have the known errors."], "members": [{"member": "SiH4", "note": "2p3/2 of Si in SiH4, bonded to 4 H, and to O of the surface; its sort is unchecked against measurements", "r²SCAN": 105.97, "HSE06": 106.06, "PBEsol": 105.87}, {"member": "SiHMe3", "note": "2p3/2 of Si in SiHMe3, bonded to H and 3 C; its sort is unchecked against measurements", "r²SCAN": 105.78, "HSE06": 105.83, "PBEsol": 105.72}], "agreement": {"margin": 0.1, "all methods": {"on_each_member's_sign": {"agree": 2, "disagree": 0}, "on_each_pair's_order": {"agree": 1, "disagree": 0}}, "HSE06 against r²SCAN": {"on_each_member's_sign": {"agree": 2, "disagree": 0}, "on_each_pair's_order": {"agree": 1, "disagree": 0}, "mean_difference": 0.07, "mean_absolute_difference_as_percent_of_the_mean_size": 0.1, "mean_absolute_difference_in_changes_between_members_as_percent_of_their_mean_size": 21.1}, "PBEsol against r²SCAN": {"on_each_member's_sign": {"agree": 2, "disagree": 0}, "on_each_pair's_order": {"agree": 1, "disagree": 0}, "mean_difference": -0.08, "mean_absolute_difference_as_percent_of_the_mean_size": 0.1, "mean_absolute_difference_in_changes_between_members_as_percent_of_their_mean_size": 21.1}}}, {"quantity": "shift of the named atom's line from the free molecule's, in eV", "methods_and_checks": ["Plane-wave PAW DFT in VASP 6.6.1, as the difference of total energies with and without a core hole, corrected on a surface for the hole's periodic images. Each functional takes the same structure, which r²SCAN+rVV10 in our DFT code relaxed, mostly from a learned potential's proposal. Each element's binding energies are tied to one measured line, so the functionals' agreement on their size shows little, and it's their changes between members that test them. The runs have a frozen core, and on our test molecules r²SCAN's 2p shifts of Al, Si, P and S were on average 6 to 7% larger than all-electron PySCF's, by up to 0.6 eV, and some metals' were off by as large a share or more. A small shift whose initial- and final-state parts nearly cancel can be off by a larger one. A member with unlike atoms of an element gives the sort that its note names. Unless the quantity names an element, that atom can be of another element from one member to the next, as the one that binds comes first. Outside metals each face has its own zero, its vacuum level, so a change of binding energy between faces includes that of their potentials, and spectra wouldn't show it as it stands. Members can differ in their site and coverage, and their own records have the known errors."], "members": [{"member": "SiH4", "note": "2p3/2 of Si in SiH4, bonded to 4 H, and to O of the surface; counted from free SiH4's Si bonded to 4 H; its sort is unchecked against measurements", "r²SCAN": -1.13, "HSE06": -1.04, "PBEsol": -1.23}, {"member": "SiHMe3", "note": "2p3/2 of Si in SiHMe3, bonded to H and 3 C; counted from free SiHMe3's Si bonded to H and 3 C; its sort is unchecked against measurements", "r²SCAN": -0.19, "HSE06": -0.16, "PBEsol": -0.27}], "agreement": {"margin": 0.1, "all methods": {"on_each_member's_sign": {"agree": 2, "disagree": 0}, "on_each_pair's_order": {"agree": 1, "disagree": 0}}, "HSE06 against r²SCAN": {"on_each_member's_sign": {"agree": 2, "disagree": 0}, "on_each_pair's_order": {"agree": 1, "disagree": 0}, "mean_difference": 0.06, "mean_absolute_difference_as_percent_of_the_mean_size": 9.1, "mean_absolute_difference_in_changes_between_members_as_percent_of_their_mean_size": 6.4}, "PBEsol against r²SCAN": {"on_each_member's_sign": {"agree": 2, "disagree": 0}, "on_each_pair's_order": {"agree": 1, "disagree": 0}, "mean_difference": -0.09, "mean_absolute_difference_as_percent_of_the_mean_size": 13.6, "mean_absolute_difference_in_changes_between_members_as_percent_of_their_mean_size": 2.1}}}, {"quantity": "shift from the substrate's own line, of a surface atom that the species has changed, in eV", "methods_and_checks": ["Plane-wave PAW DFT in VASP 6.6.1, as the difference of total energies with and without a core hole, corrected on a surface for the hole's periodic images. Each functional takes the same structure, which r²SCAN+rVV10 in our DFT code relaxed, mostly from a learned potential's proposal. Each element's binding energies are tied to one measured line, so the functionals' agreement on their size shows little, and it's their changes between members that test them. The runs have a frozen core, and on our test molecules r²SCAN's 2p shifts of Al, Si, P and S were on average 6 to 7% larger than all-electron PySCF's, by up to 0.6 eV, and some metals' were off by as large a share or more. A small shift whose initial- and final-state parts nearly cancel can be off by a larger one. A member with unlike atoms of an element gives the sort that its note names. Unless the quantity names an element, that atom can be of another element from one member to the next, as the one that binds comes first. Outside metals each face has its own zero, its vacuum level, so a change of binding energy between faces includes that of their potentials, and spectra wouldn't show it as it stands. Members can differ in their site and coverage, and their own records have the known errors."], "members": [{"member": "SiH4", "note": "1s of surface O bonded to 3 Hf, and to Si of the species; its sort is unchecked against measurements", "r²SCAN": 0.94, "HSE06": 0.94, "PBEsol": 0.86}, {"member": "SiHMe3", "note": "4f7/2 of surface Hf bonded to 6 O and H; its sort is unchecked against measurements", "r²SCAN": 0.19, "HSE06": 0.22, "PBEsol": 0.17}], "agreement": {"margin": 0.1, "all methods": {"on_each_member's_sign": {"agree": 2, "disagree": 0}, "on_each_pair's_order": {"agree": 1, "disagree": 0}}, "HSE06 against r²SCAN": {"on_each_member's_sign": {"agree": 2, "disagree": 0}, "on_each_pair's_order": {"agree": 1, "disagree": 0}, "mean_difference": 0.015, "mean_absolute_difference_as_percent_of_the_mean_size": 2.7, "mean_absolute_difference_in_changes_between_members_as_percent_of_their_mean_size": 4.0}, "PBEsol against r²SCAN": {"on_each_member's_sign": {"agree": 2, "disagree": 0}, "on_each_pair's_order": {"agree": 1, "disagree": 0}, "mean_difference": -0.05, "mean_absolute_difference_as_percent_of_the_mean_size": 8.8, "mean_absolute_difference_in_changes_between_members_as_percent_of_their_mean_size": 8.0}}}]}